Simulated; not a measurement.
{"material": "amorphous Al₅₂Y₄₈ oxide", "family": "amorphous high-κ oxides", "design": {"base": "Al", "second": "Y", "second_percent": 48, "third": null, "third_percent": 0, "fourth": null, "fourth_percent": 0, "nitrogen": 0}, "nominal_atomic_percent": {"Al": 20.8, "O": 60.0, "Y": 19.2}, "method": "One cell of this glass, which learned potentials quenched from the melt and DFT then relaxed. One cell's values scatter about the glass's. Springs kept the hot anions from pairing. So fast a quench leaves more disorder than a real glass has, and the composition may really crystallise or unmix. VASP then calculated the cells in r²SCAN+rVV10 at one k-point, without spin. A cell counts as relaxed if no force is over 0.15 eV/Å. A learned potential proposes how the ions follow a strain or a field, and directions in which it slides are pinned. That can leave one cell's modulus a fifth too high. The moduli are Voigt's averages, an upper bound. Neighbours are counted within 1.32 times the cation's usual distance to its three nearest anions, and their means are over the cations. The mean bond length averages each kind of bond's median. The formation energy is from the elements' crystals and molecules, whose runs had their own cutoff and k-meshes, with no correction. The electrons' responses are plain r²SCAN's. The spectrum is of independent electrons on a finer mesh, with the empty bands raised by HSE06's shift. Tauc's line is fitted where α is 30,000 to 200,000 per cm, and no gap is given where it ends well below the cells' lowest transitions. The index is at 633 nm, from ε∞ in a finite field, with that spectrum's dispersion.", "check_against_measurements": {"summary": "Against measurements on dense films and bulk glasses of oxides and oxynitrides, this method's mean error, and its root-mean-square error in a change, were: density 1% low and 5% (45 cases); Young's modulus 18% low and 21% (29 cases); index 1% high and 3% (34 cases); dielectric constant κ 3% low and 37% (76 cases); Tauc gap 13% low and 23% (31 cases, and 1 with no value). Over amorphous materials of all sorts, they were 1% high and 2% for 50 bond lengths, and 1% high and 13% for 53 coordination numbers. No formation energy or thermal conductivity was compared.", "properties": {"density": {"bar": "met", "least_change_taken_as_resolved": "12%"}, "Young's modulus": {"bar": "missed, with an error in a change of 21% (23% among films), against a bar of 11% and 64% for predicting no change", "least_change_taken_as_resolved": "26%"}, "refractive index": {"bar": "missed, with an error in a change of 4.1% among films, against a bar of 3.5% and 19% for predicting no change", "least_change_taken_as_resolved": "7%"}, "dielectric constant κ": {"bar": "missed, with an error in a change of 37% (45% among films), against a bar of 15% and 90% for predicting no change", "least_change_taken_as_resolved": "57%"}, "Tauc gap": {"bar": "missed, with an error in a change of 23%, against a bar of 9% and 39% for predicting no change", "least_change_taken_as_resolved": "26%"}, "mean bond length": {"bar": "missed, with an error in a change of 2.7% among films, against a bar of 2% and 22% for predicting no change", "least_change_taken_as_resolved": "4%"}, "mean coordination number": {"bar": "missed, with an error in a change of 13% (15% among films), against a bar of 10% and 69% for predicting no change", "least_change_taken_as_resolved": "17%"}}}, "atoms_in_the_cell": {"Al": 21, "O": 60, "Y": 19}, "density_g_per_cm3": 4.298, "youngs_modulus_gpa": 134.739, "mean_coordination": 5.475, "mean_bond_length_angstrom": 2.097, "formation_energy_ev_per_atom": -3.55, "static_dielectric_constant": 14.66, "refractive_index": 1.844, "tauc_gap_ev": 5.781, "bulk_modulus_gpa": 101.368, "shear_modulus_gpa": 52.696, "electronic_dielectric_constant": 3.327, "hse06_gap_between_levels_at_gamma_ev": 5.534, "failures": [], "structure_from_the_learned_potential": {"cubic_cell_side_angstrom": 10.763, "positions_angstrom": {"Al": [[7.054, 0.524, 5.038], [3.843, 9.677, 0.579], [1.755, 6.234, 8.538], [5.348, 3.109, 4.583], [8.04, 4.707, 4.74], [7.168, 4.374, 2.05], [3.253, 3.904, 6.974], [4.051, 5.954, 4.877], [0.697, 0.041, 3.737], [5.418, 8.609, 5.756], [8.869, 0.199, 2.689], [7.393, 6.131, 10.115], [1.692, 2.448, 4.968], [6.45, 9.221, 3.165], [4.848, 1.868, 1.497], [1.554, 9.52, 9.335], [9.586, 2.039, 4.867], [7.051, 9.809, 7.622], [10.526, 9.52, 0.692], [7.027, 2.588, 0.177], [0.357, 6.534, 0.53]], "O": [[9.576, 5.65, 0.607], [4.129, 9.223, 6.8], [8.053, 7.765, 10.352], [9.796, 10.11, 3.929], [0.267, 10.715, 10.054], [8.513, 5.279, 3.025], [1.33, 3.882, 3.834], [8.375, 3.355, 0.964], [3.142, 8.381, 1.512], [5.836, 5.966, 9.234], [2.347, 7.948, 8.626], [8.865, 10.098, 1.154], [6.337, 8.67, 1.562], [0.317, 1.309, 5.381], [5.01, 9.233, 4.142], [0.852, 5.569, 9.841], [6.671, 3.933, 3.737], [8.504, 5.644, 8.798], [0.13, 7.369, 4.589], [8.521, 6.187, 5.737], [2.505, 6.689, 5.198], [9.285, 2.328, 8.475], [1.213, 5.783, 1.928], [9.419, 1.822, 3.108], [4.259, 4.259, 5.498], [6.596, 8.12, 7.696], [0.315, 8.271, 10.116], [7.183, 0.095, 3.332], [10.19, 9.059, 6.939], [6.971, 9.705, 5.839], [10.554, 7.924, 1.663], [6.662, 3.289, 9.408], [4.958, 8.818, 10.228], [1.623, 3.674, 6.41], [2.853, 10.461, 10.123], [6.031, 0.361, 8.134], [7.038, 3.976, 6.202], [0.755, 10.335, 1.932], [9.565, 3.783, 4.921], [3.048, 1.516, 5.73], [5.727, 1.553, 5.388], [1.902, 9.65, 4.411], [3.255, 5.391, 8.056], [1.814, 1.403, 3.311], [8.414, 1.216, 5.898], [7.568, 8.024, 3.71], [3.472, 2.605, 0.564], [5.287, 6.837, 5.806], [0.506, 3.049, 0.666], [6.317, 1.045, 0.547], [1.633, 10.397, 7.746], [5.82, 3.437, 1.195], [4.012, 2.773, 8.079], [8.445, 9.978, 8.657], [3.637, 5.478, 0.378], [6.821, 5.834, 1.028], [4.081, 0.233, 1.732], [4.13, 5.863, 3.126], [4.422, 2.439, 3.196], [0.505, 6.549, 7.347]], "Y": [[2.861, 4.282, 2.089], [9.115, 8.329, 5.142], [10.255, 0.437, 7.828], [4.516, 7.623, 8.494], [7.035, 9.812, 10.563], [8.435, 7.257, 1.851], [1.606, 8.504, 6.336], [10.255, 3.954, 2.381], [7.207, 2.311, 7.587], [9.922, 3.978, 9.875], [6.917, 5.862, 7.167], [4.799, 6.95, 1.339], [3.696, 0.347, 3.987], [3.728, 0.611, 7.617], [1.636, 7.754, 3.034], [9.547, 7.711, 8.608], [1.688, 1.223, 0.786], [0.44, 5.356, 5.483], [4.542, 4.072, 9.828]]}}, "structure_relaxed_by_dft": {"cubic_cell_side_angstrom": 10.751, "positions_angstrom": {"Al": [[7.042, 0.515, 5.033], [3.845, 9.672, 0.569], [1.761, 6.233, 8.532], [5.348, 3.109, 4.591], [8.028, 4.695, 4.741], [7.169, 4.371, 2.052], [3.24, 3.889, 6.966], [4.046, 5.949, 4.88], [0.691, 0.052, 3.736], [5.396, 8.601, 5.708], [8.863, 0.192, 2.678], [7.38, 6.124, 10.112], [1.691, 2.451, 4.959], [6.434, 9.215, 3.141], [4.849, 1.872, 1.497], [1.556, 9.508, 9.323], [9.571, 2.025, 4.858], [7.046, 9.779, 7.609], [10.516, 9.512, 0.684], [7.021, 2.597, 0.17], [0.368, 6.525, 0.527]], "O": [[9.571, 5.645, 0.613], [4.139, 9.214, 6.784], [8.048, 7.756, 10.344], [9.78, 10.09, 3.926], [0.266, 10.702, 10.044], [8.513, 5.279, 3.035], [1.331, 3.887, 3.837], [8.367, 3.364, 0.962], [3.132, 8.371, 1.494], [5.82, 5.968, 9.243], [2.361, 7.941, 8.627], [8.849, 10.067, 1.152], [6.318, 8.667, 1.54], [0.32, 1.297, 5.354], [4.987, 9.219, 4.106], [0.857, 5.559, 9.831], [6.662, 3.934, 3.73], [8.491, 5.624, 8.797], [0.123, 7.358, 4.582], [8.519, 6.168, 5.745], [2.501, 6.69, 5.191], [9.257, 2.316, 8.474], [1.208, 5.773, 1.935], [9.42, 1.81, 3.099], [4.247, 4.256, 5.492], [6.659, 8.081, 7.719], [0.312, 8.263, 10.085], [7.179, 0.088, 3.331], [10.169, 9.047, 6.923], [6.935, 9.684, 5.83], [10.564, 7.918, 1.649], [6.651, 3.304, 9.388], [4.958, 8.831, 10.194], [1.604, 3.665, 6.413], [2.846, 10.458, 10.11], [6.026, 0.344, 8.132], [7.02, 3.957, 6.185], [0.734, 10.338, 1.933], [9.548, 3.764, 4.929], [3.05, 1.529, 5.726], [5.723, 1.551, 5.392], [1.899, 9.642, 4.4], [3.25, 5.379, 8.039], [1.819, 1.412, 3.302], [8.406, 1.197, 5.894], [7.537, 8.009, 3.702], [3.468, 2.606, 0.566], [5.285, 6.834, 5.808], [0.514, 3.047, 0.667], [6.308, 1.054, 0.544], [1.628, 10.379, 7.734], [5.814, 3.445, 1.189], [4.008, 2.764, 8.073], [8.442, 9.979, 8.643], [3.619, 5.479, 0.382], [6.823, 5.831, 1.039], [4.082, 0.234, 1.728], [4.129, 5.865, 3.13], [4.431, 2.438, 3.196], [0.505, 6.554, 7.346]], "Y": [[2.857, 4.273, 2.092], [9.09, 8.312, 5.136], [10.236, 0.431, 7.824], [4.528, 7.624, 8.472], [7.031, 9.813, 10.533], [8.443, 7.258, 1.845], [1.591, 8.497, 6.318], [10.257, 3.966, 2.376], [7.183, 2.29, 7.584], [9.91, 3.975, 9.867], [6.908, 5.836, 7.176], [4.797, 6.939, 1.339], [3.686, 0.356, 3.981], [3.726, 0.604, 7.615], [1.652, 7.735, 3.04], [9.513, 7.698, 8.589], [1.688, 1.222, 0.794], [0.414, 5.353, 5.487], [4.523, 4.067, 9.822]]}}, "run_times": ["melt and quench on the learned potential PET-MAD-S 1.6 (with VASP's single points, to correct its pressure), 6 runs (100 atoms): 2,817 to 8,930 s each on 4 vCPUs (AMD EPYC, Intel Xeon).", "r²SCAN+rVV10 relaxation in VASP, 6 runs (100 atoms): 352 to 1,334 s each on 16 vCPUs (AMD EPYC, Intel Xeon).", "r²SCAN response to a field in VASP, 4 runs (100 atoms): 1,137 to 1,888 s each on 16 vCPUs (AMD EPYC).", "r²SCAN+rVV10 force constants in VASP, 4 runs (100 atoms): 449 to 788 s each on 16 vCPUs (AMD EPYC, Intel Xeon).", "r²SCAN+rVV10 elastic constants in VASP, 6 runs (100 atoms): 726 to 1,577 s each on 16 vCPUs (AMD EPYC, Intel Xeon).", "HSE06 levels in VASP, 4 runs (100 atoms): 194 to 300 s each on 16 vCPUs (AMD EPYC).", "r²SCAN optical spectrum in VASP, 4 runs (100 atoms): 427 to 1,645 s each on 16 vCPUs (AMD EPYC, Intel Xeon)."]}